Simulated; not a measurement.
{"defect": "a vacancy of O", "passivant": "2 F", "place": "4.7 Å into the bixbyite In₂O₃ from interface 1, bixbyite In₂O₃(001) under amorphous Al₂O₃", "stack": "amorphous Al₂O₃ on bixbyite In₂O₃(001)", "series": ["the passivants of one O vacancy (at O83, a vacancy of O) in a stack of amorphous Al₂O₃ on bixbyite In₂O₃(001), by the passivant", "2 F at the O vacancy of bixbyite In₂O₃ in a stack of amorphous Al₂O₃ on bixbyite In₂O₃(001), by its depth at interface 1, bixbyite In₂O₃(001) under amorphous Al₂O₃"], "model": "The clean cell has 230 atoms and is 10.2 × 10.2 Å in the plane. It repeats 15 Å of bixbyite In₂O₃ and 12 Å of amorphous Al₂O₃, with no vacuum. The periodic stack has 15 Å of bixbyite In₂O₃(001), at its own lattice, and 12 Å of amorphous Al₂O₃, with two abrupt interfaces and no hydrogen. The glass was melted and quenched between the crystal's faces, with springs to keep the crystal whole, on the learned potential NEP89, and then annealed on the learned potential PET-MAD, while a restraint kept the layers from polarising along the normal. This one was chosen from 8 that r²SCAN relaxed, by their energies, gaps, built-in fields and odd coordinations. r²SCAN aged it by keeping whichever of 140 local disturbances lowered it, and relaxed its atoms and its period. It is one model of many possible local structures. The disorder of so small a cell leaves a built-in field of about 0.5 V/nm in the film, in HSE06, which shifts its levels with depth.", "method": "Plane-wave PAW DFT in our DFT code, with waves that fade out about a cutoff of 510 eV and end at 561, the one k-point (¼, ¼, ¼) and 0.01 eV of Gaussian smearing. The meta-GGA r²SCAN and the screened hybrid HSE06 each relaxed all the atoms, at a fixed lattice. The learned potential PET-MAD, which knows no charge, relaxed 46 starts of the bare defect and 58 with the passivant, and proposed their forms. Rough neutral single points, and then the relaxed states' orbitals, suggested which charges could be stable with the Fermi level between about -0.3 and 2.9 eV on HSE06's scale below. No charge past ±4 was tried, nor past ±2 in a cell that differs from the clean one only by an O atom or an added H. r²SCAN relaxed the likeliest forms, and any that were built by rule, with the charge +2, +1 or 0 when bare and +2, +1 or 0 with the passivant. In each charge that the bare defect or the passivated one held, it also relaxed any new form among the lowest two that another learned potential found from those forms and 32 or more distortions. For the bare and the passivated defect that search had two rounds, whose starts and forms are counted together, repeats included. The second had more and other distortions, and handed up to twice as many forms to r²SCAN. HSE06 relaxed the lowest of them, and further starts. Each charge's lowest state was then solved again with a free spin and a search for lower electronic states. A charge counts only if it stays at the defect, and its periodic images are removed by this study's own solution of Komsa and Pasquarello's model for layered dielectrics. The single points are only of the charges that HSE06 holds. So small a cell can't show a shallow level. A layer's band edges are calculated apart, in the same functional on a k-mesh, and lined up by the potential at its inner atoms. They are the bulk material's, and lack a thin layer's confinement, though a monolayer's are those of the lone sheet. A crystal's have r²SCAN's shift from spin–orbit coupling, which nothing else has, and a glass's lie in the tails of its bands. No energy has vibrations or temperature.", "known_errors": "Against 10 measured activation energies of H₂'s reaction with dangling bonds and of the H's loss, with zero-point terms, HSE06 was 0.35 eV off on average (16% of their size). That missed our marks, but beat predicting no change between like cases. The others' mean misses were: HISS 0.36 eV (17%), r²SCAN 0.39 eV (18%). At the Si and Ge of a channel, its barriers counted from H₂ in the gas were on average 0.33 eV too low (21%), and its energies to free an H atom 0.48 eV too high (18%). Some of the measured barriers count from H₂ dissolved in the oxide, which could move that first error by 0.1 eV (6%) either way. Those are all in Si, SiGe, SiC or SiO₂, and no other material's, passivant's or step's energy was checked. r²SCAN's anharmonic X–H stretches were on average 2.6% from 12 measured ones, some of them on free surfaces. That failed our check, as it did no better between like cases than predicting no change. Against 10 measured levels of dangling bonds at Si and SiC under SiO₂, HSE06 was 0.58 eV off on average (28% of the gap). That failed our check, as it did no better between like cases than predicting no change. On Si its +1/0 levels were on average 0.31 eV too low (28%), and its 0/−1 levels 0.13 eV too high (12%). On SiC those of a C adatom over a second-layer C, which may not be the measured centre, were 2.01 eV too high (62%). Against 46 measured levels of main-group defects in bulk crystals, placed in the middle of such stacks' channels, HSE06 gave a value for 43, and was 0.13 eV off on average (7% of the gap). That missed our marks, but beat predicting no change between like cases. Against 24 measured levels of transition metals placed likewise, HSE06 was 0.18 eV off on average (13% of the gap). That passed our check. Against 9 measured levels in insulators, which are less surely assigned, HSE06 gave a value for 7, and was 0.54 eV off on average (8% of the insulator's calculated gap), mostly too low. That missed our marks, but beat predicting no change between like cases. Against 36 measured valence offsets at insulators, HSE06 was 0.73 eV off on average (36% of their size), mostly too low. That missed our marks, but beat predicting no change between like cases. HSE06's isotropic hyperfine couplings were a median of 22% from 9 measured ones. That missed our marks, but beat predicting no change between like cases. A 4×4 k-mesh moved r²SCAN's formation energies of seven defects by up to 0.03 eV (about 1%) in a stack on Si that is 12 Å wide, and a Si vacancy's by 0.18 eV (about 5%) in one of 11 Å. The search for forms had one round unless the method says two, and it can miss a lower one, above all in a glass. After one round, a harder search put some charge over 0.1 eV lower in r²SCAN in 18 of 70 random defects, by 0.55 eV on average (19% of those formation energies) and up to 1.3. After two, a third round did so in 8 of 50 others, by 0.47 eV on average (23% of those formation energies) and up to 1.0. A state with fewer than two unpaired electrons had our DFT code's light search for lower electronic states, and its standard one lowered none of 180 such states. In 139 defects, VASP's r²SCAN levels on the same structures differed by 0.02 eV on average (0.8% of the first layer's HSE06 gap). In 73 cases drawn at random, a wider search from another seed found a passivated form over 0.1 eV lower in r²SCAN for 21, by up to 3.44 eV (74% of its binding energy). In 69 cases, VASP's r²SCAN binding energy on the same structures differed by 0.03 eV on average (0.5%).", "notes": ["The lone interstitial: In HSE06's charge −1 it brings the new bonds In24–F231, In27–F231, In32–F231, Al127–O194, Al133–O230 and Al139–O204. Charge +1 is lower in part of the gap, with holes in a new bond between two of the stack's anions beside the F.", "Bare: At a level outside the gap of bixbyite In₂O₃, one of the two charges would in time give its carrier to those bands. It stays at the defect here, since this thin cell's gap is wider or its own atoms hold it.", "With the passivant: Other charges were tried only in r²SCAN, which gave none that HSE06 took up. This cell can't show a shallow level."], "conventions": "Edges, levels and orbitals count from each functional's own valence edge of bixbyite In₂O₃, where that layer comes nearest to the bare defect, though a lone interstitial inside that layer counts from the edge at its own place. A built-in field makes that edge vary with depth, which moves any energy that changes the charge. A binding energy is what it takes to remove the passivant, and a reaction energy is negative where passivation gives energy off. An energy at an edge or at mid-gap has the Fermi level there in bixbyite In₂O₃, and each defect in its lowest held charge. Atoms keep their numbers in the clean stack, added ones follow those, and z runs across the layers. Each near atom is at its periodic image nearest the defect, so a bond may cross the cell's edge. An IAO charge is an atom's charge in our DFT code's intrinsic atomic orbitals.", "band_edges_eV": {"HSE06": {"bixbyite In₂O₃": {"valence": 0.0, "conduction": 2.6}, "amorphous Al₂O₃": {"valence": -0.12, "conduction": 5.31}}, "HISS": {"bixbyite In₂O₃": {"valence": 0.0, "conduction": 3.55}, "amorphous Al₂O₃": {"valence": -0.21, "conduction": 6.3}}, "TASK": {"bixbyite In₂O₃": {"valence": 0.0, "conduction": 2.67}, "amorphous Al₂O₃": {"valence": -0.08, "conduction": 6.04}}, "r²SCAN": {"bixbyite In₂O₃": {"valence": 0.0, "conduction": 1.67}, "amorphous Al₂O₃": {"valence": -0.01, "conduction": 4.36}}, "G₀W₀ from HSE06, in the bulk crystal, on HSE06's scale, with no like correction to the defect's levels": {"known_error": "G₀W₀'s edges aren't shown to be better than the hybrids'. It has no vertex terms or vibrations, its gap of Si is 1.41 eV, or 26% over the 1.12 measured at room temperature, and a start from r²SCAN made seven crystals' gaps 6 to 15% narrower.", "bixbyite In₂O₃": {"valence": -0.86, "conduction": 2.54}}}, "binding_energy_eV": {"against 2 free F atoms": {"with both in charge 0": {"HSE06": 9.17, "HISS": 9.85, "r²SCAN": 9.81}, "at the valence edge": {"HSE06": 3.86, "HISS": 3.16, "r²SCAN": 6.14}, "at mid-gap": {"HSE06": 6.46, "HISS": 6.71, "r²SCAN": 7.8}, "at the conduction edge": {"HSE06": 9.06, "HISS": 9.85, "r²SCAN": 9.47}}, "against 2 separate atoms of interstitial F, as found at one place 7.2 Å into the bixbyite In₂O₃": {"at the valence edge, with that as the fluoride ion": {"HSE06": 4.22, "r²SCAN": 4.16}, "at mid-gap, with that as the fluoride ion": {"HSE06": 4.22, "r²SCAN": 4.16}, "at the conduction edge, with that as the fluoride ion": {"HSE06": 4.21, "r²SCAN": 4.16}, "at the valence edge, with that in its lowest charge, which in HSE06 is +1": {"HSE06": -1.52, "r²SCAN": 1.93}, "at mid-gap, with that in its lowest charge, which in HSE06 is +1": {"HSE06": 3.69, "r²SCAN": 4.16}}}, "reaction_energy_at_mid-gap_eV": {"exchanging atoms with F₂ molecules": {"HSE06": -4.91, "HISS": -5.41, "r²SCAN": -6.09}, "from 2 HF, giving off H₂": {"HSE06": 0.9, "HISS": 0.67, "r²SCAN": -0.46}}, "effect on the gap of bixbyite In₂O₃": {"bare, it has a deep level in the gap; with the passivant, it is neutral across the gap": ["HSE06", "HISS"], "bare, it has the charge +2 across the gap, as a fixed charge or an ionised donor; with the passivant, it is neutral across the gap": ["r²SCAN"]}, "lowest_held_charges_as_the_Fermi_level_rises_through_that_gap": {"bare": {"HSE06": ["+2", "+1"], "HISS": ["+2", "+1", "0"], "TASK": ["+2", "+1", "0"], "r²SCAN": ["+2"]}, "passivated": {"HSE06": ["0"], "HISS": ["0"], "r²SCAN": ["0"]}}, "charge_transition_levels_eV": {"bare": {"+2/+1": {"HSE06": 2.6, "HISS": 3.31, "TASK": 2.1, "r²SCAN": 1.75}, "+1/0": {"HSE06": 2.71, "HISS": 3.39, "TASK": 2.22, "r²SCAN": 1.93}}, "passivated": "No deep level was found."}, "agreement_of_the_functionals": {"spread_of_the_binding_energy_at_mid-gap": "1.34 eV, or 21% of HSE06's binding energy", "all_give_the_reaction_with_the_elements_one_sign": true, "all_give_one_effect_on_the_gap": false}, "bare_at_mid-gap_in_HSE06": [{"charge": "+2", "net_spin_moment_mu_B": 0, "atoms": [{"atom": "In34", "bonds_angstrom": {"O88": 2.04, "O68": 2.088, "O104": 2.097, "O71": 2.22, "O97": 2.245}, "iao_charge": 1.2, "iao_charge_in_the_clean_stack": 1.23}, {"atom": "In39", "bonds_angstrom": {"O102": 2.12, "O100": 2.123, "O66": 2.127, "O87": 2.132, "O70": 2.141}, "iao_charge": 1.22, "iao_charge_in_the_clean_stack": 1.23}, {"atom": "In32", "bonds_angstrom": {"O52": 2.04, "O49": 2.102, "O66": 2.132, "O68": 2.139, "O81": 2.213}, "iao_charge": 1.21, "iao_charge_in_the_clean_stack": 1.22}, {"atom": "In29", "bonds_angstrom": {"O65": 2.084, "O55": 2.088, "O60": 2.091, "O49": 2.147, "O70": 2.182}, "iao_charge": 1.22, "iao_charge_in_the_clean_stack": 1.23}, {"atom": "Al156", "bonds_angstrom": {"O171": 1.787, "O117": 1.791, "O199": 1.792, "O180": 1.824}, "bond_angles_degrees": [87.7, 91.3, 102.1, 104.1, 105.1, 158.3], "iao_charge": 1.34, "iao_charge_in_the_clean_stack": 1.31}, {"atom": "O206", "bonds_angstrom": {"Al143": 1.853, "In46": 2.057, "In48": 2.177}, "bond_angles_degrees": [101.8, 103.6, 122.6], "iao_charge": -0.83, "iao_charge_in_the_clean_stack": -0.82}], "distances_across_the_defect_angstrom": {"In39–In32": 3.58, "In34–In32": 3.68, "In32–In29": 3.68, "In39–In29": 3.74, "In34–In39": 4.21, "In34–In29": 4.33}, "broken_bonds_angstrom": {"Al156–O206": 2.56}, "largest_move_of_a_host_atom_angstrom": {"within 5 Å": 0.28, "beyond": 0.24}, "localised_orbitals": [{"eV": 2.74, "spin": "both", "filling": 0.0, "share_on_the_near_atoms": 0.43, "largest_shares": {"In39": 0.05, "In34": 0.04, "In32": 0.04, "In29": 0.04}}], "included_correction_for_periodic_images_eV": 0.22}], "passivated_in_HSE06": [{"charge": "0", "net_spin_moment_mu_B": 0, "atoms": [{"atom": "F231", "bonds_angstrom": {"In39": 2.099, "In34": 2.19, "In32": 2.246}, "bond_angles_degrees": [103.9, 105.5, 150.3], "iao_charge": -0.5}, {"atom": "F232", "bonds_angstrom": {"In29": 2.143, "In34": 2.182, "In25": 2.408}, "bond_angles_degrees": [109.2, 109.5, 141.0], "iao_charge": -0.52}, {"atom": "In34", "bonds_angstrom": {"O88": 2.093, "O68": 2.155, "O104": 2.158, "F232": 2.182, "F231": 2.19, "O71": 2.275, "O97": 2.431}, "iao_charge": 1.28, "iao_charge_in_the_clean_stack": 1.23}, {"atom": "In39", "bonds_angstrom": {"F231": 2.099, "O102": 2.149, "O87": 2.156, "O66": 2.159, "O70": 2.168, "O100": 2.19}, "iao_charge": 1.26, "iao_charge_in_the_clean_stack": 1.23}, {"atom": "In32", "bonds_angstrom": {"O52": 2.094, "O49": 2.126, "O66": 2.202, "O68": 2.211, "O81": 2.213, "F231": 2.246}, "iao_charge": 1.25, "iao_charge_in_the_clean_stack": 1.22}, {"atom": "In29", "bonds_angstrom": {"O65": 2.1, "O55": 2.12, "F232": 2.143, "O60": 2.16, "O49": 2.184, "O70": 2.213}, "iao_charge": 1.26, "iao_charge_in_the_clean_stack": 1.23}], "distances_across_the_defect_angstrom": {"In39–In32": 3.46, "In34–In32": 3.49, "In32–In29": 3.56, "In39–In29": 3.68, "In34–In29": 4.08, "In34–In39": 4.15}, "new_bonds_angstrom": {"In25–F232": 2.41, "In29–F232": 2.14, "In32–F231": 2.25, "In34–F231": 2.19, "In34–F232": 2.18, "In39–F231": 2.1}, "largest_move_of_a_host_atom_angstrom": {"within 5 Å": 0.25, "beyond": 0.06}, "included_correction_for_periodic_images_eV": 0.0, "near_atoms_angstrom": {"F231": [-0.83, 0.07, 0.58], "F232": [1.25, 0.11, -0.64], "In34": [0.81, 1.45, 1.03], "In29": [0.47, -1.61, -1.65], "In32": [-1.87, 1.02, -1.16], "O68": [-0.46, 2.51, -0.34], "O88": [1.75, -0.15, 2.01], "O49": [-0.85, -0.16, -2.6], "In39": [-1.99, -1.61, 1.08], "O70": [-0.86, -2.79, -0.34], "O65": [1.93, -2.54, -0.46], "O66": [-3.19, -0.56, -0.38], "O71": [2.42, 2.3, -0.33], "O102": [-0.53, -2.45, 2.41], "O97": [-0.9, 2.18, 2.6], "O55": [1.94, -0.68, -2.87], "In36": [3.17, -1.49, 0.98], "In25": [3.16, 0.95, -1.84], "O100": [-2.92, -0.15, 2.43], "O81": [-3.26, 2.21, 0.08], "O104": [1.93, 2.69, 2.39], "O57": [1.83, 2.15, -3.07], "O72": [4.22, -0.1, -0.34], "O60": [-0.41, -2.93, -3.11], "O52": [-2.79, 2.12, -2.69], "O87": [-3.34, -2.92, 2.14]}}], "higher_forms_with_the_passivant": {"charge 0": {"r²SCAN": [{"eV_higher": 0.49, "net_spin_moment_mu_B": 0, "new_bonds_angstrom": {"In29–F231": 2.17, "In32–F231": 2.31, "In34–F231": 2.27, "In34–F232": 2.18, "In39–F232": 2.21, "Al133–O230": 2.14, "Al139–O204": 2.0}, "broken_bonds_angstrom": {"Al128–O204": 2.78, "Al133–O196": 2.94}}, {"eV_higher": 0.53, "net_spin_moment_mu_B": 0, "new_bonds_angstrom": {"In24–F232": 2.23, "In27–F232": 2.2, "In32–F231": 2.36, "In32–F232": 2.2, "In34–F231": 2.25, "In39–F231": 2.27}}]}}, "charges_tried_and_not_held_with_the_passivant": {"r²SCAN": {"+2": "the charge or a change of bonds went elsewhere in the stack", "+1": "the charge or a change of bonds went elsewhere in the stack"}}, "run_times": ["r²SCAN relaxation in our DFT code, 52 runs (229 to 231 atoms): 53 to 687 s each on 16 vCPUs (AMD EPYC, Intel Xeon).", "search of the defect's forms with the learned potential PET-MAD, 6 runs (229 to 231 atoms): 150 to 544 s each on 16 vCPUs (AMD EPYC, Intel Xeon).", "r²SCAN single point with a search for lower states in our DFT code, 8 runs (229 to 231 atoms): 100 to 298 s each on 16 vCPUs (AMD EPYC, Intel Xeon).", "r²SCAN rough single points on the proposed forms in our DFT code, 10 runs (229 to 231 atoms): 18 to 239 s each on 16 vCPUs (AMD EPYC, Intel Xeon).", "relaxations with a learned potential, and not DFT, 14 runs (229 to 231 atoms): 6 to 15 s each on one shared H100.", "HSE06 relaxation in our DFT code, 4 runs (229 to 230 atoms): 177 to 329 s each on 16 vCPUs (AMD EPYC, Intel Xeon).", "HSE06 single point with a search for lower states in our DFT code, 5 runs (229 to 231 atoms): 371 to 1,541 s each on 32 vCPUs (AMD EPYC, Intel Xeon).", "HISS single point with a search for lower states in our DFT code, 5 runs (229 to 231 atoms): 462 to 1,672 s each on 32 vCPUs (AMD EPYC, Intel Xeon).", "TASK single point with a search for lower states in our DFT code, 4 runs (229 to 230 atoms): 94 to 167 s each on 16 vCPUs (AMD EPYC).", "HSE06 relaxation in our DFT code, 5 runs (231 atoms): 12 to 24 s each on one H200.", "HSE06 single point with a search for lower states in our DFT code, 3 runs (231 atoms): 27 to 40 s each on one H200."]}